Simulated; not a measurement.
{"formula": "ZrI3", "space_group": "Pmmn", "property": "relaxed structure and ground state", "method": {"name": "HSEsol", "program": "dft", "in_general": "The crystal is relaxed with density functional theory in a plane-wave PAW code, using HSEsol, a hybrid of PBEsol with a quarter of exact exchange at short range, with spin. DFT starts from a learned potential's guess (PET-MAD or PET-OMat) where that lies near the starting structure, and from the starting structure too where the guess goes far. A few collinear magnetic orders are tried wherever a moment survives, and the relaxation keeps the starting symmetry unless such an order lowers it. All this is at 0 K, for perfectly ordered crystals, without zero-point energy, spin–orbit coupling, a Hubbard U or long-range dispersion forces. Here r²SCAN relaxes each crystal first and searches its magnetic orders. HSEsol then relaxes it again on a coarser k-mesh, and its energy is corrected to the usual mesh by the change that r²SCAN shows between the two. In HSE06, where we tested it, that leaves an error of about 2 meV per atom in an insulator, and up to 20 in a metal. Where both functionals give a crystal no moments and a gap of over 0.15 eV, and r²SCAN shows that the coarser mesh displaces its structure, that is corrected in the same way.", "caveats": ["Spin–orbit coupling, which is left out, may narrow this gap. In our tests on 207 iodides, pooled over methods from PBE and r²SCAN to hybrids and G₀W₀, it took 0.2 eV off the gap in the median, and up to 0.5.", "HSEsol keeps HSE06's screening length, which HSE06's authors chose partly by its agreement with 13 solids' measured band gaps, and this crystal may have been among them.", "An early structure has it in P6₃/mcm. This is the later one, in Pmmn, with Zr in pairs."]}, "structure": {"origin_choice": 2, "cell": {"a": 6.609, "b": 12.838, "c": 7.426}, "sites": [["Zr", "4f", 0.0193, 0.25, 0.2468], ["I", "2a", 0.25, 0.25, 0.9233], ["I", "2b", 0.25, 0.75, 0.4406], ["I", "4e", 0.25, 0.0879, 0.4092], ["I", "4e", 0.25, 0.5935, 0.9088]], "relaxed_in": "HSEsol", "starting_structure": "a calculated one from the Materials Project", "before_relaxation": {"space_group": "Pmmn", "origin_choice": 2, "cell": {"a": 6.68, "b": 13.194, "c": 7.6}, "sites": [["Zr", "4f", 0.0178, 0.25, 0.2469], ["I", "2a", 0.25, 0.25, 0.9266], ["I", "2b", 0.25, 0.75, 0.4424], ["I", "4e", 0.25, 0.0904, 0.4076], ["I", "4e", 0.25, 0.595, 0.9081]]}}, "values": {"volume_Å3_per_atom": 39.38, "density_g_per_cm3": 4.97, "formation_energy_eV_per_atom": -1.131, "band_gap_eV": 0.85, "least_direct_gap_eV": 0.98, "magnetic_order": "none"}, "notes_on_the_results": {"notes": ["Relaxed ZrI₃: space group Pmmn, 16 atoms in the primitive cell, 39.38 Å³ per atom, 4.97 g/cm³", "Neighbours: Zr has 6 I (3 at 2.85 and 3 at 2.92 Å) and 2 Zr at 3.05 and 3.56 Å [ZrI₆ octahedron, angles 87 to 94°]. I1 has 2 Zr at 2.85 Å (65° apart). I2 has 2 Zr at 2.92 Å (75° apart). I3 has 2 Zr at 2.85 Å (65° apart). I4 has 2 Zr at 2.92 Å (75° apart).", "The strongest bonds, judged by their lengths, form chains, and the shortest contact between those is I–I at 4.22 Å.", "Formation energy: −1.131 eV per atom, from ω-Zr (space group P6/mmm; HSEsol puts this form 12 meV per atom lower than hcp Zr) and solid I₂ (space group Cmce).", "Magnetism: no moments. No lower state with moments came from a search in r²SCAN.", "r²SCAN had relaxed the crystal to 41.76 Å³ per atom.", "Band gap (HSEsol): 0.85 eV, indirect, from the zone-boundary point k = (0.5, 0.5, 0.5) to the zone-boundary point k = (0, 0.5, 0.5). The least direct gap is 0.98 eV, at the zone-boundary point k = (0.5, 0.5, 0.5). Spin–orbit coupling, which is left out, may narrow this gap. In our tests on 207 iodides, pooled over methods from PBE and r²SCAN to hybrids and G₀W₀, it took 0.2 eV off the gap in the median, and up to 0.5. On this structure r²SCAN's gap is 0.38 eV, and its least direct gap is 0.48 eV. Here k is in the reciprocal axes of the conventional cell."]}, "run_times": {"this_calculation": ["The learned potential PET-MAD, first guess at the structure, which DFT may not use (16 atoms): 13 s on 4 vCPUs (AMD EPYC).", "r²SCAN single point, 6 runs (16 atoms): from 9 s (18 k-points, light settings) to 26 s (18 k-points, spin-polarised, light settings) on 4 vCPUs (AMD EPYC), summing to 1.8 min.", "r²SCAN relaxation, 2 runs (16 atoms): 19 s (36 k-points, 6 steps) and 19 s (72 k-points, 2 steps) on 16 vCPUs (AMD EPYC).", "HSEsol relaxation (16 atoms, 18 k-points, 7 steps): 7.9 min on 32 vCPUs (AMD EPYC).", "r²SCAN single point with band energies, 2 runs (16 atoms, 48 k-points): 10 s (bands at 30 k-points) and 17 s (bands at 72 k-points) on 16 vCPUs (AMD EPYC).", "r²SCAN single point with band energies (16 atoms, 48 k-points, bands at 10 k-points): 18 s on 4 vCPUs (AMD EPYC).", "HSEsol single point with band energies (16 atoms, 24 k-points, bands at 2 k-points): 92 s on 32 vCPUs (AMD EPYC).", "Together these used 5.5 vCPU-hours."]}}